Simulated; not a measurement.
{"material": "amorphous Zr₂Al₂O₇", "defect": "Rh in place of Al", "method": "These results are calculated by density functional theory, in the hybrid HSE06 unless a key names another functional. The film is modelled by 6 periodic cells, with no surface, which were chosen from 8 for a low energy and a wide gap. First the learned potential PET-MAD-S 1.6 quenched them from the melt at about 60 K/ps, with springs to keep hot anions from pairing. r²SCAN then aged each by keeping whichever of over 100 local disturbances lowered it, and r²SCAN+rVV10 relaxed it to zero stress. Plain r²SCAN then relaxed its atoms once more. Each site is a random Al atom of a cell. The film only relaxes about the defect, and isn't melted or annealed with it, so an impurity that was there during growth may be bonded otherwise. Our plane-wave PAW DFT code relaxed each charge at fixed volume and spin, first in r²SCAN (500 eV) from distorted starts and from the neighbouring charges' structures, and then in HSE06 (450 eV) from the best of those, at Γ. Spin–orbit coupling and zero-point motion are left out. Charged cells have Kumagai and Oba's correction, and vertical levels that of Gake et al., both in our own code, with the film's dielectric constants from perturbation theory in r²SCAN, at Γ in one to three of its cells.", "known_error": "In our tests, mostly on vacancies, H and main-group guests in oxides and nitrides, a site's thermodynamic level in HSE06 moved by 0.05 eV in VASP at the same structures (root mean square), by 0.2 in a cell four times as large, and by 0.2 with 60% more starts, which moved a mean of six sites by 0.1. Most hardly moved, and a few by 1 eV or more. Those starts moved HSE06's vertical levels by 0.4 eV, and formation energies in both HSE06 and r²SCAN by 0.2, apart from two sites in Si₃N₄. Where we compared them, HSE06's gaps of such cells lay from about 1.5 eV under measured ones (SiO₂ and AlN) to about 1 over (Nb₂O₅), so whether a level near an edge is in a real film's gap isn't settled.", "check_against_measurements": "In HSE06, eleven vertical levels in amorphous oxides were 0.9 eV from measured absorption, photoemission and detrapping energies (root mean square), which misses our bar of 0.6, though an absorption also has the attraction that these leave out. The error in a change was 1.2 eV, against 2.1 for predicting none. HSE06's thermodynamic levels in two silicate glasses failed against redox potentials in melts: under 80% of pairs were in order, and changes were worse than predicting none. A melt compensates each charge and these cells don't, and the errors follow the defect's charge, by about 1 eV for each unit.", "definitions": "A level is the Fermi level at which two relaxed charges are equal in energy, whatever barrier lies between them. A vertical level keeps the atoms of its first charge, and has no attraction between electron and hole. Each method's edges are its own highest filled and lowest empty levels of the same cell with nothing added. They can be tail states, and they and the film's own traps can lie on the miscoordinated atoms that a fast quench leaves. U is the level at which a charge gains an electron less that at which it loses one. It is given only at sites where every carrier is on or beside the defect, and the spin on the Rh changes in both steps with no bond between anions made or broken, so its mean needn't be the difference of the mean levels. A carrier counts as spread if under about half of it lies in a sphere of 15 atoms' volume. So small a cell can't hold a shallow, hydrogen-like state. A state with no unpaired electron is spin-restricted. Each method has its own state of each charge, which is the lowest that it found, except that one with a spread carrier has to be 0.7 eV lower to count, and one with a carrier trapped elsewhere 0.5 eV. Charges that weren't tried can be lower, as the film itself can trap further carriers. A bond is any contact within 0.45 Å of the covalent radii's sum that no third atom bridges at over 80°. Formation energies have the Fermi level at the method's own valence edge, and exchange atoms with fcc Rh and fcc Al. They leave out what the glass itself gained, where undoing the defect shows a gain. If the Rh held all the change, its formal valence would be the charge plus 3. An atom's spin or share is that in its Voronoi cell.", "charges_tried": ["+1", "0", "−1", "−2"], "site": "1 of 6", "place_angstrom": [9.47, 0.79, 5.26], "bonds_of_the_Al_that_was_there_in_r2scan": "O at 1.74, O at 1.76, O at 1.79, O at 1.83 Å", "the_host_cells_atoms_by_number_of_bonds_in_r2scan": {"Al": {"4": 6, "5": 12, "6": 2}, "O": {"3": 49, "4": 20, "5": 1}, "Zr": {"5": 1, "6": 5, "7": 11, "8": 3}}, "structure_before_relaxing_made_from_the_r2scan_host": {"lattice_angstrom": [[10.687, 0.014, -0.02], [0.013, 10.925, -0.003], [-0.019, -0.003, 10.468]], "positions_angstrom": {"Al1": [6.76, 8.61, 7.38], "Al2": [6.93, 5.65, 7.02], "Al3": [1.57, 10.05, 5.78], "Al4": [-0.47, 3.11, 3.59], "Al5": [4.49, 10.68, 9.73], "Al6": [6.2, 10.56, 2.06], "Al7": [4.22, 9.47, 6.69], "Al8": [9.28, 9.75, 7.52], "Al9": [1.66, 5.19, 5.63], "Al10": [7.29, 9.53, 4.71], "Al11": [7.59, 9.87, 10.31], "Al12": [4.49, 6.7, 8.56], "Al13": [7.41, 6.09, 4.16], "Al14": [9.52, 4.32, 1.08], "Al15": [3.92, 2.64, 0.07], "Al16": [1.07, 5.98, 2.55], "Al17": [6.32, 3.26, 4.87], "Al18": [4.49, 6.58, 5.16], "Al19": [0.92, 8.93, 2.6], "O20": [3.4, 10.61, 5.44], "O21": [5.0, 8.1, 7.64], "O22": [8.96, 2.8, 2.08], "O23": [4.42, 8.3, 1.84], "O24": [9.03, 2.48, 4.87], "O25": [7.28, 6.44, 2.33], "O26": [1.85, 5.67, 0.85], "O27": [8.64, 0.37, 6.73], "O28": [8.76, 5.89, 5.44], "O29": [1.59, 9.46, 4.12], "O30": [7.3, 7.07, 8.02], "O31": [1.84, 4.18, 7.26], "O32": [-0.1, 4.56, 2.58], "O33": [3.35, 9.39, 9.82], "O34": [4.6, 3.74, 5.22], "O35": [5.9, 10.43, 0.28], "O36": [7.5, 9.87, 8.48], "O37": [0.56, 0.66, 5.73], "O38": [7.86, 1.96, 8.69], "O39": [0.34, 3.85, 5.24], "O40": [8.67, 10.65, 4.12], "O41": [4.57, 6.05, 3.49], "O42": [3.37, 0.95, -0.08], "O43": [6.15, 1.55, 5.48], "O44": [7.76, 4.23, 10.83], "O45": [3.23, 2.04, 6.56], "O46": [9.56, 6.17, 0.76], "O47": [4.72, 6.81, 10.28], "O48": [3.39, 5.73, 6.22], "O49": [5.83, 9.82, 3.61], "O50": [10.38, 10.58, 8.75], "O51": [10.85, 1.46, 3.15], "O52": [6.22, 6.38, 5.51], "O53": [2.86, 2.98, 1.46], "O54": [1.32, 1.43, 8.67], "O55": [3.83, 11.28, 2.9], "O56": [-0.14, 3.57, 10.28], "O57": [8.04, 7.96, 3.96], "O58": [2.02, 7.59, 2.29], "O59": [8.65, 0.41, 0.11], "O60": [5.28, 2.63, 3.27], "O61": [5.44, 5.22, 8.05], "O62": [10.5, 7.3, 3.24], "O63": [6.11, 9.84, 6.15], "O64": [4.06, 8.25, 5.14], "O65": [10.73, 9.19, 6.3], "O66": [0.7, 6.62, 6.08], "O67": [2.1, 5.26, 3.86], "O68": [5.67, 2.58, 10.62], "O69": [5.45, 2.52, 7.94], "O70": [8.13, 8.13, -0.07], "O71": [1.08, 8.46, 9.91], "O72": [8.28, 4.87, 8.16], "O73": [7.13, 3.94, 6.31], "O74": [0.46, 0.96, 0.63], "O75": [10.11, 9.51, 1.95], "O76": [4.85, 10.79, 8.02], "O77": [7.09, 1.13, 2.26], "O78": [2.7, 6.63, 8.82], "O79": [5.02, 4.55, 1.55], "O80": [10.09, 2.78, 7.62], "O81": [0.17, 5.92, 8.7], "O82": [8.25, 8.75, 6.21], "O83": [7.69, 9.65, 1.75], "O84": [3.33, 3.76, 9.31], "O85": [1.99, 10.05, 1.59], "O86": [2.6, 2.41, 3.89], "O87": [2.4, 9.23, 7.21], "O88": [7.17, 4.32, 3.7], "O89": [9.74, 8.08, 8.17], "Zr90": [3.94, 3.85, 7.23], "Zr91": [2.01, 1.23, 2.18], "Zr92": [6.78, 3.53, 9.09], "Zr93": [1.47, 4.69, 9.6], "Zr94": [6.59, 0.8, 7.35], "Zr95": [9.14, 0.49, 2.08], "Zr96": [9.2, 3.98, 6.33], "Zr97": [3.71, 4.08, 3.12], "Zr98": [3.67, 9.29, 3.45], "Zr99": [9.92, 1.6, 9.38], "Zr100": [9.8, 7.68, 5.22], "Zr101": [2.82, 7.72, 0.36], "Zr102": [8.96, 6.59, 9.25], "Zr103": [1.26, 2.2, 6.86], "Zr104": [5.43, 6.49, 1.69], "Zr105": [4.16, 1.43, 4.74], "Zr106": [1.51, 10.52, 9.91], "Zr107": [8.81, 7.86, 1.89], "Zr108": [6.8, 3.1, 1.9], "Zr109": [1.06, 7.73, 7.9], "Rh110": [9.47, 0.79, 5.26]}}, "gap_in_hse06_ev": 5.54, "gap_in_r2scan_ev": 4.32, "levels": [{"charges": "+1/0", "above_valence_edge_in_hse06_ev": 1.71, "below_conduction_edge_in_hse06_ev": 3.83, "above_valence_edge_in_r2scan_ev": 1.13}, {"charges": "0/−1", "above_valence_edge_in_hse06_ev": 3.14, "below_conduction_edge_in_hse06_ev": 2.4, "above_valence_edge_in_r2scan_ev": 2.42}, {"charges": "−1/−2", "above_valence_edge_in_hse06_ev": 3.95, "below_conduction_edge_in_hse06_ev": 1.59, "above_valence_edge_in_r2scan_ev": 3.08}], "vertical_levels": [{"from_charge": "+1", "to_charge": "0", "above_valence_edge_in_hse06_ev": 2.69, "below_conduction_edge_in_hse06_ev": 2.85}, {"from_charge": "0", "to_charge": "+1", "above_valence_edge_in_hse06_ev": 0.76, "below_conduction_edge_in_hse06_ev": 4.78}, {"from_charge": "0", "to_charge": "−1", "above_valence_edge_in_hse06_ev": 4.97, "below_conduction_edge_in_hse06_ev": 0.58}, {"from_charge": "−1", "to_charge": "0", "above_valence_edge_in_hse06_ev": 1.45, "below_conduction_edge_in_hse06_ev": 4.09}, {"from_charge": "−1", "to_charge": "−2", "above_valence_edge_in_hse06_ev": 5.1, "below_conduction_edge_in_hse06_ev": 0.44}, {"from_charge": "−2", "to_charge": "−1", "above_valence_edge_in_hse06_ev": 2.88, "below_conduction_edge_in_hse06_ev": 2.66}], "u_by_charge_in_hse06_ev": {"0": 1.43, "−1": 0.81}, "states_in_hse06": [{"charge": "+1", "unpaired_electrons": 1, "carriers": "on or beside the defect", "lowest_of_the_charges_tried_at_fermi_levels": "below 1.71 eV", "formation_energy_in_r2scan_ev": 5.76, "correction_included_in_hse06_ev": 0.26, "bonds_of_the_added_Rh": "O at 1.88, O at 1.89, O at 1.99, O at 2.00, O at 2.11, O at 2.27 Å", "atoms_with_most_spin": [{"atom": "Rh110", "spin": 0.64}, {"atom": "O40", "spin": 0.17, "from_the_added_atom_angstrom": 1.9, "bonds": "Al at 1.84, Rh at 1.88, Zr at 2.23 Å"}], "other_minima": [{"uncorrected_energy_over_this_in_hse06_ev": 1.05, "unpaired_electrons": 3}], "unpaired_electrons_tried_in_either_method": [1, 3, 5], "starts": {"HSE06": 2, "r²SCAN": 12}, "largest_force_ev_per_angstrom": 0.049, "relaxed_positions_of_atoms_that_moved_over_0.15_angstrom": {"Al12": [4.64, 6.73, 8.66], "Al16": [0.91, 5.92, 2.56], "Al19": [0.98, 9.1, 2.55], "O23": [4.06, 8.11, 1.99], "O26": [2.02, 5.54, 0.9], "O28": [8.65, 5.88, 5.65], "O29": [1.75, 9.35, 4.07], "O32": [-0.06, 4.4, 2.5], "O35": [5.91, 10.28, 0.24], "O37": [0.93, 0.79, 5.74], "O40": [8.37, 10.75, 4.08], "O47": [4.83, 6.95, 10.36], "O51": [10.79, 1.31, 3.25], "O58": [1.41, 7.55, 1.95], "O62": [10.23, 6.96, 3.41], "O65": [10.48, 9.63, 5.79], "O70": [8.49, 8.22, -0.12], "O75": [10.05, 9.52, 2.27], "O78": [2.84, 6.56, 8.91], "O89": [9.95, 8.03, 7.79], "Zr93": [1.51, 4.6, 9.72], "Zr98": [3.8, 9.36, 3.55], "Zr102": [9.1, 6.67, 9.18], "Zr103": [1.3, 2.26, 7.01], "Zr109": [1.31, 7.55, 7.9], "Rh110": [9.73, 0.57, 5.13]}}, {"charge": "0", "unpaired_electrons": 0, "carriers": "on or beside the defect", "lowest_of_the_charges_tried_at_fermi_levels": "above 1.71 eV and below 3.14 eV", "formation_energy_in_r2scan_ev": 6.89, "bonds_of_the_added_Rh": "O at 1.95, O at 1.97, O at 2.05, O at 2.05, O at 2.13, O at 2.27 Å", "other_minima": [{"uncorrected_energy_over_this_in_hse06_ev": 0.64, "unpaired_electrons": 2}], "unpaired_electrons_tried_in_either_method": [0, 2, 4], "starts": {"HSE06": 2, "r²SCAN": 13}, "largest_force_ev_per_angstrom": 0.033, "relaxed_positions_of_atoms_that_moved_over_0.15_angstrom": {"Al12": [4.64, 6.73, 8.66], "Al16": [0.9, 5.92, 2.56], "Al19": [0.98, 9.1, 2.53], "O23": [4.03, 8.1, 1.99], "O26": [2.01, 5.53, 0.89], "O28": [8.66, 5.87, 5.64], "O29": [1.75, 9.33, 4.07], "O32": [-0.07, 4.39, 2.51], "O35": [5.92, 10.27, 0.23], "O37": [1.02, 0.78, 5.74], "O40": [8.26, 10.8, 4.07], "O47": [4.83, 6.95, 10.36], "O49": [5.82, 9.71, 3.5], "O51": [10.81, 1.32, 3.22], "O58": [1.38, 7.55, 1.93], "O62": [10.23, 6.94, 3.41], "O65": [10.51, 9.61, 5.79], "O70": [8.51, 8.22, -0.12], "O75": [10.04, 9.52, 2.3], "O77": [6.96, 1.11, 2.14], "O78": [2.83, 6.57, 8.91], "O89": [9.94, 8.03, 7.79], "Zr95": [9.01, 0.47, 2.19], "Zr98": [3.79, 9.35, 3.55], "Zr102": [9.1, 6.67, 9.18], "Zr105": [4.06, 1.54, 4.77], "Zr109": [1.3, 7.56, 7.9], "Rh110": [9.78, 0.57, 5.09]}}, {"charge": "−1", "unpaired_electrons": 1, "carriers": "on or beside the defect", "lowest_of_the_charges_tried_at_fermi_levels": "above 3.14 eV and below 3.95 eV", "formation_energy_in_r2scan_ev": 9.31, "correction_included_in_hse06_ev": -0.05, "bonds_of_the_added_Rh": "O at 2.00, O at 2.01, O at 2.05, O at 2.17, O at 2.33 Å", "atoms_with_most_spin": [{"atom": "Rh110", "spin": 0.82}], "other_minima": [{"uncorrected_energy_over_this_in_hse06_ev": 0.76, "unpaired_electrons": 3}], "unpaired_electrons_tried_in_either_method": [1, 3], "starts": {"HSE06": 2, "r²SCAN": 15}, "largest_force_ev_per_angstrom": 0.016, "relaxed_positions_of_atoms_that_moved_over_0.15_angstrom": {"Al3": [1.71, 9.95, 5.78], "Al16": [0.92, 5.93, 2.51], "Al19": [0.98, 9.1, 2.55], "O23": [4.06, 8.12, 1.96], "O24": [8.76, 2.76, 4.78], "O26": [1.94, 5.54, 0.83], "O28": [8.66, 5.89, 5.56], "O29": [1.72, 9.31, 4.11], "O37": [1.01, 0.64, 5.78], "O40": [8.24, 10.82, 4.02], "O58": [1.46, 7.57, 1.95], "O62": [10.27, 7.0, 3.38], "O70": [8.35, 8.18, -0.06], "O75": [10.05, 9.54, 2.29], "O77": [6.96, 1.14, 2.11], "Zr95": [9.0, 0.5, 2.2], "Zr98": [3.78, 9.36, 3.54], "Rh110": [9.78, 0.68, 5.02]}}, {"charge": "−2", "unpaired_electrons": 0, "carriers": "on or beside the defect", "lowest_of_the_charges_tried_at_fermi_levels": "above 3.95 eV", "formation_energy_in_r2scan_ev": 12.39, "correction_included_in_hse06_ev": 0.12, "bonds_of_the_added_Rh": "O at 2.02, O at 2.03, O at 2.08, O at 2.17 Å", "other_minima": [{"uncorrected_energy_over_this_in_hse06_ev": 0.13, "unpaired_electrons": 0}, {"uncorrected_energy_over_this_in_hse06_ev": 0.31, "unpaired_electrons": 2}], "unpaired_electrons_tried_in_either_method": [0, 2, 4], "starts": {"HSE06": 3, "r²SCAN": 13}, "largest_force_ev_per_angstrom": 0.021, "relaxed_positions_of_atoms_that_moved_over_0.15_angstrom": {"Al3": [1.74, 9.91, 5.77], "Al4": [-0.67, 3.1, 3.66], "Al16": [0.89, 5.91, 2.5], "Al17": [6.52, 3.28, 4.9], "Al19": [0.98, 9.09, 2.56], "O20": [3.57, 10.58, 5.44], "O23": [4.05, 8.12, 1.96], "O24": [8.56, 3.02, 4.76], "O25": [7.18, 6.63, 2.31], "O26": [1.91, 5.53, 0.81], "O28": [8.64, 5.93, 5.56], "O29": [1.74, 9.23, 4.12], "O37": [1.06, 0.58, 5.73], "O40": [8.22, 10.84, 4.04], "O42": [3.45, 0.93, -0.23], "O58": [1.44, 7.55, 1.93], "O62": [10.26, 7.01, 3.38], "O65": [10.87, 9.11, 6.31], "O70": [8.36, 8.2, -0.05], "O73": [7.06, 4.0, 6.46], "O74": [0.62, 1.03, 0.58], "O75": [10.05, 9.54, 2.27], "O77": [6.94, 1.15, 2.1], "O87": [2.53, 9.15, 7.2], "O88": [6.95, 4.51, 3.62], "Zr95": [8.98, 0.5, 2.27], "Zr98": [3.78, 9.37, 3.54], "Rh110": [9.86, 0.62, 4.96]}}]}